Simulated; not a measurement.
{"formula": "Fe5Ir3", "space_group": "Cmmm", "property": "magnetic moments under pressure", "method": {"name": "r²SCAN, from cells of slightly less and more volume with the shape and atoms relaxed, at 0 K", "program": "dft", "known_error": "In our tests of r²SCAN on three strongly magnetic metals, the net moment's fall with pressure was within 12% of the measured one in two of them, but three times too small in YFe₂, and in 29 crystals whose d ln m/d ln V was 1 or more, another meta-GGA found no magnetic order in half, and typically differed by a factor of two in the rest."}, "notes": ["The values leave out spin–orbit coupling.", "The remaining notes are on the crystal's structure and ground state.", "r²SCAN puts the magnetic metals Cr, Fe and Co too low in energy beside many of their compounds, so one that has been made can seem unstable, most of all where that element is among its competing phases.", "The magnetic orders were compared without spin–orbit coupling, which is strong on Ir, and can change which is lowest.", "r²SCAN can give a metal moments that are too large, or that the real one lacks, and can choose the wrong order."], "caution": "The crystal's structure or ground state is in some doubt; see the notes after the results.", "structure": {"cell": {"a": 5.947, "b": 8.428, "c": 4.215}, "sites": [["Fe", "2a", 0, 0, 0], ["Fe", "4e", 0.25, 0.25, 0], ["Fe", "4h", 0.2424, 0, 0.5], ["Ir", "2b", 0.5, 0, 0], ["Ir", "4j", 0, 0.251, 0.5]], "relaxed_in": "r²SCAN", "starting_structure": "a calculated one from the Alexandria database"}, "values": {"log_moment_slope_with_log_volume": 0.3, "hydrostatic_bulk_modulus_GPa": 237}, "ground_state": {"method": "r²SCAN", "program": "dft", "energy_above_hull_meV_per_atom": 11, "magnetic_order": "ferromagnetic"}, "notes_on_the_results": {"notes": ["With 2% less and more volume (steps of 0.02 in ln V), and the shape and atoms relaxed, in the same magnetic order, the pressure changes by +4.96 and −4.54 GPa, which is a bulk modulus of 237 GPa. Each 1% of volume changes a by 0.33%, b by 0.33% and c by 0.34%.", "The integral of the spin density's size, which is 2.46 μB per atom, changes by −0.62% when squeezed and by +0.58% when stretched, so d ln m/d ln V is 0.30. The net moment changes by −0.074 and +0.063 μB per formula unit.", "The remaining notes are on the crystal's structure and ground state.", "The crystal's relaxation moved far from the starting structure."]}, "run_times": {"this_property": ["r²SCAN relaxation in a fixed cell, 6 runs (8 atoms, 900 k-points, spin-polarised): from 15 s (1 step) to 28 s (4 steps) on 16 vCPUs (AMD EPYC), summing to 2.1 min."]}}